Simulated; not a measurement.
{"formula": "Mg4Cu2In5", "space_group": "P2/m", "property": "electric field gradients and quadrupole couplings", "method": {"name": "r²SCAN", "program": "dft", "known_error": "In our tests on 74 crystals, 83 quadrupole couplings of various elements lay typically 10% from the measured ones, and within 25% four times in five, though small ones can be far off."}, "notes": ["The gradients are for atoms at rest. Vzz is the tensor's principal value of largest size. A coupling is the size of eQVzz/h, for the isotope's tabulated quadrupole moment Q (Stone, IAEA, INDC(NDS)-0833, 2021). A site's number counts its element's sites in the structure's order.", "Spin–orbit coupling is left out, which can move the gradients at and beside In. In our tests it moved some heavy elements' by next to nothing, and Bi's in Bi₂Se₃ by over half."], "caution": "Some of these results are doubtful; see the notes after them.", "structure": {"cell": {"a": 7.489, "b": 3.289, "c": 9.226, "beta": 93.56}, "sites": [["Mg", "2m", 0.2881, 0, 0.5675], ["Mg", "2m", 0.3057, 0, 0.1491], ["Cu", "2n", 0.4268, 0.5, 0.372], ["In", "1b", 0, 0.5, 0], ["In", "2n", 0.0488, 0.5, 0.3345], ["In", "2n", 0.3527, 0.5, 0.8554]], "relaxed_in": "r²SCAN", "starting_structure": "a calculated one from the Alexandria database"}, "values": {"sites": {"Mg1": {"Vzz_1e21_V_per_m2": 0.71, "asymmetry": 0.28, "isotope": "25Mg", "quadrupole_coupling_size_MHz": 3.43, "highest_NQR_line_MHz": 1.01}, "Mg2": {"Vzz_1e21_V_per_m2": 0.63, "asymmetry": 0.32, "isotope": "25Mg", "quadrupole_coupling_size_MHz": 3.05, "highest_NQR_line_MHz": 0.896}, "Cu": {"Vzz_1e21_V_per_m2": -2.77, "asymmetry": 0.97, "isotope": "63Cu", "quadrupole_coupling_size_MHz": 14.7, "highest_NQR_line_MHz": 8.43}, "In1": {"Vzz_1e21_V_per_m2": -6.38, "asymmetry": 0.06, "isotope": "115In", "quadrupole_coupling_size_MHz": 119, "highest_NQR_line_MHz": 19.8}, "In2": {"Vzz_1e21_V_per_m2": -6.89, "asymmetry": 0.16, "isotope": "115In", "quadrupole_coupling_size_MHz": 129, "highest_NQR_line_MHz": 21.4}, "In3": {"Vzz_1e21_V_per_m2": -9.78, "asymmetry": 0.04, "isotope": "115In", "quadrupole_coupling_size_MHz": 182, "highest_NQR_line_MHz": 30.4}}}, "ground_state": {"method": "r²SCAN", "program": "dft", "energy_above_hull_meV_per_atom": 22, "magnetic_order": "none"}, "notes_on_the_results": {"notes": ["At Cu, a coarser mesh of k-points changes the gradient by 7%.", "By Löwdin's projections, Cu's d orbitals hold 9.83 electrons, and dxy + dx²−y² − (dxz + dyz)/2 − dz² is +0.01, with z along the axis of Vzz. These counts move charge from anions to cations, so they compare only between sites with like neighbours, and to about 0.03 electron. A positive imbalance makes Vzz more positive, but uneven p orbitals, which aren't counted, often outweigh it.", "At Mg1, Mg2, In1, In2 and In3, a coarser mesh of k-points may change the gradient by up to a quarter, or by 0.04 × 10²¹ V/m² where it is small.", "Where the asymmetry is near 1, Vzz's sign and axis say little."]}, "run_times": {"this_property": ["r²SCAN single point with electric field gradients, 2 runs (11 atoms): 12 s (780 k-points) and 13 s (400 k-points) on 16 vCPUs (AMD EPYC).", "r²SCAN single point (11 atoms, 400 k-points): 18 s on 16 vCPUs (AMD EPYC).", "Together these used 11 vCPU-minutes."]}}